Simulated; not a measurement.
{"material": "Zn₀.₈₁₂₅Mg₀.₁₈₇₅Se/Ge on Ge(110)", "family": "junctions between semiconductors of different families", "design": {"substrate": "Ge", "face": "110", "first": "Zn0.8125Mg0.1875Se", "second": "Ge"}, "junction": "Zn₀.₈₁₂₅Mg₀.₁₈₇₅Se/Ge on Ge(110)", "substrate": "Ge", "face": "110", "method": "VASP. Each layer is strained to the substrate's lattice and relaxed in r²SCAN+rVV10. Its band edges are HSE06's, plus the shift that spin–orbit coupling gives the valence edge in r²SCAN. A superlattice of the two, relaxed in r²SCAN, lines them up. An alloy's conduction edge is the centre of its lowest unfolded valley. Its valence edge comes from the centre of its cell's three top levels, split again by the standard three-band formula, with its parents' calculated splitting under this strain and the cell's own strength of spin–orbit coupling.", "check_against_measurements": {"summary": "Against 14 measured junctions between families, the barrier for holes missed by 0.38 eV on average and by up to 0.75. Ten have germanium or its tin alloy as one side, six of them from one laboratory, and all ten steps came out too large in size. Only two join a III–V to a II–VI, and both came out about 0.2 eV too small. The other two, with silicon and copper chloride, came out 0.6 eV too small, and silicon-rich layers were left out of these rules after that was seen. Ten were measured on (001), where the offset depends on the interface's make-up, and all were calculated on (110). Barriers for electrons missed by 0.34 on average, their changes were no better than predicting none, and the gaps weren't scored.", "properties": {"barrier for holes": {"bar": "missed, with values 0.38 eV off on average against a bar of 0.34, though its error in a change is 0.17 where predicting no change has 0.49", "least_change_taken_as_resolved": "0.65 eV"}}, "failed": {"barrier for electrons": "an error in a change of 0.34 eV, against a bar of 0.17 and 0.33 for predicting no change"}}, "limits": "The atoms are at rest and the interfaces abrupt. Each layer is taken as coherent and uniform, whether or not it could be grown so. This method's gaps are mostly too small, by up to about 0.3 eV in cubic III–V compounds, 0.5 in cubic II–VI ones and 0.9 in ZnO, so it can close a narrow gap that is really open. Real interfaces between families mix and dope each other, which is left out. Against the centre of the top levels in cells of 256 atoms, in r²SCAN without spin–orbit coupling, an alloy's valence edge was mostly within 0.04 eV, but up to 0.12 too low in alloys of very unlike anions, whose highest, partly localised level lay up to 0.18 above it. The small cell also mixes the valleys, so the conduction edge can lie 0.3 eV above the cell's lowest level, and is then uncertain by about 0.1.", "definition": "A barrier is the step in energy that a carrier meets in passing from the first layer into the second, as the mean of the superlattice's two interfaces. For electrons it is the second layer's conduction edge less the first's, and for holes the first layer's valence edge less the second's.", "barriers_eV": {"HSE06": {"electrons": -0.094, "holes": -1.703}, "HSE06 with spin–orbit coupling": {"electrons": -0.094, "holes": -1.688}}, "alignment_as_calculated": "of type I, with both carriers in the second layer, though its smaller barrier is near enough to zero for the method's error to change the type", "first_layer": {"material": "Zn0.8125Mg0.1875Se", "cell": "one special quasirandom structure of 32 atoms", "unstrained_a_by_Vegards_law_A": 5.701, "mean_strain_in_plane_percent": -0.89, "strain_along_growth_axis_percent": 0.75, "mean_tensile_stress_in_plane_GPa": -1.0, "mean_bond_lengths_A": {"Mg–Se": 2.53, "Zn–Se": 2.445}, "band_gap_eV": {"HSE06": 2.609, "HSE06 with spin–orbit coupling": 2.498}, "HSE06_valleys_above_conduction_edge_eV": {"Γ": [0.0], "X": [1.22, 1.24, 1.17], "L": [1.29, 1.3, 1.17, 1.17], "Δ": [1.36, 1.37, 1.31]}, "splitting_of_top_two_valence_bands_from_its_parents_under_this_strain_eV": 0.059, "small_cells_own_highest_level_above_the_valence_edge_eV": -0.0, "structure_before_relaxing": {"cell_A": [[7.99, 0.0, 0.0], [0.0, 11.3, 0.0], [0.0, 0.0, 8.106]], "symbols": ["Zn", "Se", "Zn", "Se", "Zn", "Se", "Zn", "Se", "Zn", "Se", "Zn", "Se", "Zn", "Se", "Zn", "Se", "Zn", "Se", "Zn", "Se", "Mg", "Se", "Mg", "Se", "Zn", "Se", "Zn", "Se", "Mg", "Se", "Zn", "Se"], "positions_A": [[0.0, 0.0, 1.013], [0.0, 1.412, 3.04], [1.998, 2.825, 3.04], [1.998, 4.238, 1.013], [0.0, 0.0, 5.066], [0.0, 1.412, 7.093], [1.998, 2.825, 7.093], [1.998, 4.238, 5.066], [0.0, 5.65, 1.013], [0.0, 7.062, 3.04], [1.998, 8.475, 3.04], [1.998, 9.888, 1.013], [0.0, 5.65, 5.066], [0.0, 7.062, 7.093], [1.998, 8.475, 7.093], [1.998, 9.888, 5.066], [3.995, 0.0, 1.013], [3.995, 1.412, 3.04], [5.993, 2.825, 3.04], [5.993, 4.238, 1.013], [3.995, 0.0, 5.066], [3.995, 1.412, 7.093], [5.993, 2.825, 7.093], [5.993, 4.238, 5.066], [3.995, 5.65, 1.013], [3.995, 7.062, 3.04], [5.993, 8.475, 3.04], [5.993, 9.888, 1.013], [3.995, 5.65, 5.066], [3.995, 7.062, 7.093], [5.993, 8.475, 7.093], [5.993, 9.888, 5.066]]}, "structure_after_relaxing": {"cell_A": [[7.99, 0.0, 0.0], [0.0, 11.3, 0.0], [0.0, 0.0, 8.123]], "symbols": ["Zn", "Se", "Zn", "Se", "Zn", "Se", "Zn", "Se", "Zn", "Se", "Zn", "Se", "Zn", "Se", "Zn", "Se", "Zn", "Se", "Zn", "Se", "Mg", "Se", "Mg", "Se", "Zn", "Se", "Zn", "Se", "Mg", "Se", "Zn", "Se"], "positions_A": [[0.011, -0.008, 1.026], [-0.002, 1.384, 3.04], [1.97, 2.831, 3.021], [1.987, 4.246, 1.014], [0.013, -0.021, 5.065], [0.049, 1.333, 7.11], [1.971, 2.825, 7.132], [1.951, 4.174, 5.078], [0.011, 5.679, 1.025], [0.008, 7.054, 3.04], [1.972, 8.484, 3.024], [1.989, 9.878, 1.023], [0.021, 5.664, 5.064], [-0.0, 7.036, 7.111], [1.971, 8.479, 7.133], [1.947, 9.808, 5.073], [3.979, -0.003, 1.022], [3.994, 1.458, 2.982], [6.017, 2.834, 3.016], [5.992, 4.308, 1.075], [3.987, -0.006, 5.058], [3.946, 1.405, 7.159], [6.019, 2.846, 7.135], [6.052, 4.227, 5.017], [3.973, 5.688, 1.034], [3.988, 7.125, 2.996], [6.018, 8.483, 3.02], [5.998, 9.896, 1.017], [3.993, 5.678, 5.074], [3.994, 7.109, 7.171], [6.018, 8.482, 7.134], [6.047, 9.822, 5.076]]}}, "second_layer": {"material": "Ge", "cell": "four atoms", "unstrained_a_by_Vegards_law_A": 5.65, "mean_strain_in_plane_percent": 0.0, "strain_along_growth_axis_percent": -0.0, "mean_tensile_stress_in_plane_GPa": -0.1, "mean_bond_lengths_A": {"Ge–Ge": 2.447}, "band_gap_eV": {"HSE06": 0.812, "HSE06 with spin–orbit coupling": 0.716}, "HSE06_valleys_above_conduction_edge_eV": {"L": [-0.0, -0.0, 0.0, 0.0], "Γ": [0.09], "Δ": [0.24, 0.24, 0.24], "X": [0.44, 0.44, 0.44]}, "r2SCAN_splitting_of_top_two_valence_bands_eV": 0.0, "structure_before_relaxing": {"cell_A": [[3.995, 0.0, 0.0], [0.0, 5.65, 0.0], [0.0, 0.0, 3.995]], "symbols": ["Ge", "Ge", "Ge", "Ge"], "positions_A": [[0.0, 0.0, 0.999], [0.0, 1.412, 2.996], [1.998, 2.825, 2.996], [1.998, 4.238, 0.999]]}, "structure_after_relaxing": {"cell_A": [[3.995, 0.0, 0.0], [0.0, 5.65, 0.0], [0.0, 0.0, 3.995]], "symbols": ["Ge", "Ge", "Ge", "Ge"], "positions_A": [[0.0, 0.0, 0.999], [0.0, 1.412, 2.996], [1.998, 2.825, 2.996], [1.998, 4.238, 0.999]]}}, "superlattice_before_relaxing": {"cell_A": [[7.99, 0.0, 0.0], [0.0, 11.3, 0.0], [0.0, 0.0, 32.226]], "symbols": ["Zn", "Se", "Zn", "Se", "Zn", "Se", "Zn", "Se", "Zn", "Se", "Zn", "Se", "Zn", "Se", "Zn", "Se", "Zn", "Se", "Zn", "Se", "Mg", "Se", "Mg", "Se", "Zn", "Se", "Zn", "Se", "Mg", "Se", "Zn", "Se", "Zn", "Se", "Zn", "Se", "Zn", "Se", "Zn", "Se", "Zn", "Se", "Zn", "Se", "Zn", "Se", "Zn", "Se", "Zn", "Se", "Zn", "Se", "Mg", "Se", "Mg", "Se", "Zn", "Se", "Zn", "Se", "Mg", "Se", "Zn", "Se", "Ge", "Ge", "Ge", "Ge", "Ge", "Ge", "Ge", "Ge", "Ge", "Ge", "Ge", "Ge", "Ge", "Ge", "Ge", "Ge", "Ge", "Ge", "Ge", "Ge", "Ge", "Ge", "Ge", "Ge", "Ge", "Ge", "Ge", "Ge", "Ge", "Ge", "Ge", "Ge", "Ge", "Ge", "Ge", "Ge", "Ge", "Ge", "Ge", "Ge", "Ge", "Ge", "Ge", "Ge", "Ge", "Ge", "Ge", "Ge", "Ge", "Ge", "Ge", "Ge", "Ge", "Ge", "Ge", "Ge", "Ge", "Ge", "Ge", "Ge", "Ge", "Ge", "Ge", "Ge"], "positions_A": [[0.011, 11.292, 1.026], [7.989, 1.384, 3.04], [1.97, 2.831, 3.021], [1.987, 4.246, 1.014], [0.013, 11.279, 5.065], [0.049, 1.333, 7.11], [1.971, 2.825, 7.132], [1.951, 4.174, 5.078], [0.011, 5.679, 1.025], [0.008, 7.054, 3.04], [1.972, 8.484, 3.024], [1.989, 9.878, 1.023], [0.021, 5.664, 5.064], [7.99, 7.036, 7.111], [1.971, 8.479, 7.133], [1.947, 9.808, 5.073], [3.979, 11.297, 1.022], [3.994, 1.458, 2.982], [6.017, 2.834, 3.016], [5.992, 4.308, 1.075], [3.987, 11.294, 5.058], [3.946, 1.405, 7.159], [6.019, 2.846, 7.135], [6.052, 4.227, 5.017], [3.973, 5.688, 1.034], [3.988, 7.125, 2.996], [6.018, 8.483, 3.02], [5.998, 9.896, 1.017], [3.993, 5.678, 5.074], [3.994, 7.109, 7.171], [6.018, 8.482, 7.134], [6.047, 9.822, 5.076], [0.011, 11.292, 9.149], [7.989, 1.384, 11.163], [1.97, 2.831, 11.144], [1.987, 4.246, 9.137], [0.013, 11.279, 13.188], [0.049, 1.333, 15.233], [1.971, 2.825, 15.255], [1.951, 4.174, 13.201], [0.011, 5.679, 9.148], [0.008, 7.054, 11.163], [1.972, 8.484, 11.147], [1.989, 9.878, 9.146], [0.021, 5.664, 13.187], [7.99, 7.036, 15.234], [1.971, 8.479, 15.256], [1.947, 9.808, 13.196], [3.979, 11.297, 9.145], [3.994, 1.458, 11.105], [6.017, 2.834, 11.139], [5.992, 4.308, 9.198], [3.987, 11.294, 13.181], [3.946, 1.405, 15.282], [6.019, 2.846, 15.258], [6.052, 4.227, 13.14], [3.973, 5.688, 9.157], [3.988, 7.125, 11.119], [6.018, 8.483, 11.143], [5.998, 9.896, 9.139], [3.993, 5.678, 13.197], [3.994, 7.109, 15.294], [6.018, 8.482, 15.257], [6.047, 9.822, 13.199], [7.99, 0.0, 17.245], [7.99, 1.412, 19.242], [1.998, 2.825, 19.242], [1.998, 4.238, 17.245], [7.99, 0.0, 21.24], [7.99, 1.412, 23.237], [1.998, 2.825, 23.237], [1.998, 4.238, 21.24], [7.99, 0.0, 25.235], [7.99, 1.412, 27.232], [1.998, 2.825, 27.232], [1.998, 4.238, 25.235], [7.99, 0.0, 29.23], [7.99, 1.412, 31.228], [1.998, 2.825, 31.228], [1.998, 4.238, 29.23], [7.99, 5.65, 17.245], [7.99, 7.062, 19.242], [1.998, 8.475, 19.242], [1.998, 9.888, 17.245], [7.99, 5.65, 21.24], [7.99, 7.062, 23.237], [1.998, 8.475, 23.237], [1.998, 9.888, 21.24], [7.99, 5.65, 25.235], [7.99, 7.062, 27.232], [1.998, 8.475, 27.232], [1.998, 9.888, 25.235], [7.99, 5.65, 29.23], [7.99, 7.062, 31.228], [1.998, 8.475, 31.228], [1.998, 9.888, 29.23], [3.995, 0.0, 17.245], [3.995, 1.412, 19.242], [5.993, 2.825, 19.242], [5.993, 4.238, 17.245], [3.995, 0.0, 21.24], [3.995, 1.412, 23.237], [5.993, 2.825, 23.237], [5.993, 4.238, 21.24], [3.995, 0.0, 25.235], [3.995, 1.412, 27.232], [5.993, 2.825, 27.232], [5.993, 4.238, 25.235], [3.995, 0.0, 29.23], [3.995, 1.412, 31.228], [5.993, 2.825, 31.228], [5.993, 4.238, 29.23], [3.995, 5.65, 17.245], [3.995, 7.062, 19.242], [5.993, 8.475, 19.242], [5.993, 9.888, 17.245], [3.995, 5.65, 21.24], [3.995, 7.062, 23.237], [5.993, 8.475, 23.237], [5.993, 9.888, 21.24], [3.995, 5.65, 25.235], [3.995, 7.062, 27.232], [5.993, 8.475, 27.232], [5.993, 9.888, 25.235], [3.995, 5.65, 29.23], [3.995, 7.062, 31.228], [5.993, 8.475, 31.228], [5.993, 9.888, 29.23]]}, "superlattice_after_relaxing": {"cell_A": [[7.99, 0.0, 0.0], [0.0, 11.3, 0.0], [0.0, 0.0, 32.226]], "symbols": ["Zn", "Se", "Zn", "Se", "Zn", "Se", "Zn", "Se", "Zn", "Se", "Zn", "Se", "Zn", "Se", "Zn", "Se", "Zn", "Se", "Zn", "Se", "Mg", "Se", "Mg", "Se", "Zn", "Se", "Zn", "Se", "Mg", "Se", "Zn", "Se", "Zn", "Se", "Zn", "Se", "Zn", "Se", "Zn", "Se", "Zn", "Se", "Zn", "Se", "Zn", "Se", "Zn", "Se", "Zn", "Se", "Zn", "Se", "Mg", "Se", "Mg", "Se", "Zn", "Se", "Zn", "Se", "Mg", "Se", "Zn", "Se", "Ge", "Ge", "Ge", "Ge", "Ge", "Ge", "Ge", "Ge", "Ge", "Ge", "Ge", "Ge", "Ge", "Ge", "Ge", "Ge", "Ge", "Ge", "Ge", "Ge", "Ge", "Ge", "Ge", "Ge", "Ge", "Ge", "Ge", "Ge", "Ge", "Ge", "Ge", "Ge", "Ge", "Ge", "Ge", "Ge", "Ge", "Ge", "Ge", "Ge", "Ge", "Ge", "Ge", "Ge", "Ge", "Ge", "Ge", "Ge", "Ge", "Ge", "Ge", "Ge", "Ge", "Ge", "Ge", "Ge", "Ge", "Ge", "Ge", "Ge", "Ge", "Ge", "Ge", "Ge"], "positions_A": [[0.001, 11.288, 0.959], [7.993, 1.221, 3.085], [1.972, 2.657, 3.032], [1.995, 4.148, 1.057], [0.022, 11.116, 5.091], [0.05, 1.185, 7.113], [1.974, 2.67, 7.108], [1.951, 4.028, 5.069], [0.002, 5.63, 0.955], [0.008, 6.884, 3.068], [1.973, 8.309, 3.014], [1.994, 9.808, 1.049], [0.021, 5.513, 5.088], [7.993, 6.888, 7.117], [1.977, 8.321, 7.108], [1.955, 9.65, 5.055], [3.995, 11.288, 0.951], [3.998, 1.302, 3.028], [6.023, 2.656, 3.007], [5.999, 4.147, 1.039], [3.991, 11.132, 5.082], [3.949, 1.253, 7.161], [6.016, 2.686, 7.086], [6.047, 4.084, 4.983], [3.996, 5.63, 0.947], [3.996, 6.962, 3.008], [6.023, 8.31, 3.027], [5.998, 9.805, 1.055], [3.986, 5.525, 5.076], [3.998, 6.952, 7.164], [6.018, 8.327, 7.109], [6.051, 9.671, 5.065], [0.018, 11.133, 9.137], [7.996, 1.228, 11.148], [1.979, 2.673, 11.098], [1.993, 4.09, 9.105], [0.026, 11.088, 13.148], [0.08, 1.219, 15.18], [1.967, 2.83, 15.296], [1.955, 4.018, 13.137], [0.017, 5.517, 9.138], [0.009, 6.897, 11.147], [1.98, 8.318, 11.096], [1.996, 9.722, 9.112], [0.023, 5.493, 13.161], [7.99, 6.938, 15.196], [1.967, 8.453, 15.305], [1.958, 9.634, 13.139], [3.985, 11.14, 9.138], [4.0, 1.295, 11.102], [6.02, 2.673, 11.08], [5.999, 4.143, 9.145], [3.986, 11.117, 13.164], [3.921, 1.294, 15.254], [6.023, 2.72, 15.185], [6.043, 4.076, 13.066], [3.981, 5.524, 9.141], [3.996, 6.959, 11.106], [6.019, 8.326, 11.092], [6.002, 9.744, 9.106], [3.984, 5.52, 13.187], [3.997, 7.014, 15.275], [6.025, 8.461, 15.286], [6.047, 9.664, 13.134], [7.997, 0.021, 17.368], [7.982, 1.606, 19.244], [1.997, 3.004, 19.253], [1.986, 4.307, 17.185], [7.982, 0.167, 21.239], [7.984, 1.576, 23.243], [1.992, 2.987, 23.264], [1.994, 4.394, 21.264], [7.986, 0.161, 25.239], [7.987, 1.571, 27.235], [1.994, 2.984, 27.263], [1.993, 4.399, 25.262], [7.989, 0.18, 29.241], [7.989, 1.471, 31.31], [1.999, 2.861, 31.149], [1.996, 4.421, 29.255], [7.981, 5.7, 17.37], [7.991, 7.256, 19.258], [1.995, 8.659, 19.286], [1.989, 9.918, 17.203], [7.985, 5.805, 21.24], [7.987, 7.223, 23.239], [1.992, 8.639, 23.267], [1.993, 10.061, 21.278], [7.987, 5.813, 25.239], [7.988, 7.222, 27.235], [1.994, 8.634, 27.264], [1.993, 10.048, 25.265], [7.988, 5.832, 29.24], [7.99, 7.12, 31.312], [1.999, 8.512, 31.149], [1.996, 10.069, 29.255], [3.987, 0.011, 17.379], [3.997, 1.594, 19.253], [5.986, 3.023, 19.258], [5.99, 4.315, 17.19], [3.993, 0.167, 21.249], [3.992, 1.578, 23.247], [5.989, 2.988, 23.275], [5.988, 4.392, 21.278], [3.991, 0.16, 25.238], [3.992, 1.572, 27.231], [5.99, 2.985, 27.263], [5.989, 4.402, 25.267], [3.993, 0.18, 29.232], [3.996, 1.464, 31.301], [5.991, 2.862, 31.142], [5.99, 4.421, 29.252], [3.992, 5.695, 17.384], [3.985, 7.248, 19.271], [5.986, 8.655, 19.261], [5.999, 9.935, 17.177], [3.993, 5.806, 21.252], [3.99, 7.226, 23.245], [5.989, 8.636, 23.262], [5.987, 10.05, 21.265], [3.99, 5.813, 25.239], [3.992, 7.224, 27.231], [5.99, 8.634, 27.263], [5.989, 10.048, 25.262], [3.993, 5.832, 29.231], [3.994, 7.113, 31.302], [5.991, 8.512, 31.152], [5.99, 10.069, 29.256]]}, "run_times": ["r²SCAN+rVV10 relaxation of a strained layer in VASP, 2 runs (4 to 32 atoms): 65 to 2,383 s each on 16 vCPUs (AMD EPYC, Intel Xeon).", "r²SCAN and HSE06 levels of a strained layer in VASP, 2 runs (4 to 32 atoms): 246 to 1,964 s each on 16 vCPUs (AMD EPYC, Intel Xeon).", "r²SCAN levels of a strained layer, without and with spin–orbit coupling, in VASP, 2 runs (4 to 32 atoms): 62 to 420 s each on 16 vCPUs (AMD EPYC, Intel Xeon).", "r²SCAN relaxation of the superlattice in VASP (128 atoms): 3,257 s on 60 vCPUs (AMD EPYC)."]}